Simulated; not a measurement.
{"formula": "VPd9Zn2", "space_group": "P4/mmm", "property": "orbital make-up of the electronic states", "method": {"name": "r²SCAN, with Löwdin's projections of the states", "program": "our DFT code", "known_error": "In our tests on 61 crystals, our DFT code and VASP agreed within 0.05 eV on a centre and 1 point on a share nine times in ten, but another choice of orbitals often changes a share by 10 to 60% of itself, and typically moves a centre by 0.1 eV, or by 0.3 for an early metal's d and 0.7 for a metal's p."}, "notes": ["Our DFT code projects the states on free atoms' orbitals, made orthogonal by Löwdin's method, and our own script averages over energy, so counts and shares are approximate.", "A shell's centre is the mean energy of the middle 80% of its filled states, over all its element's atoms, and its marks are the means around their 10% and 90% points. Its count includes its share of the bonds, so a formally empty shell has one too.", "In our tests against measurement (in arXiv:1505.05245 and arXiv:2007.11150), r²SCAN put the d states of Zn and Cd 1.6 to 3.2 eV too high.", "Energies are from the Fermi level, and states are counted down to −12 eV, or −17 for V 3d and Zn 3d. A shell may have gaps between its marks, so its centre is a mean and needn't be a level. Weight in a distant band can pull a mark far out, and the centre too.", "Densities of states are of both spins, and are converged to about 5%, except beside narrow peaks and in dips. Those at the Fermi level are averaged over about 0.1 eV, so beside a steep edge they take in its tail.", "The rest of the states lies in shells that aren't named, such as most elements' outer s, or in no orbital, as between the atoms. Most metals' empty p shells aren't projected on, so their neighbours' counts and shares take in part of that weight.", "The remaining notes are on the crystal's structure and ground state.", "r²SCAN can give a metal moments that are too large, or that the real one lacks, and can choose the wrong order."], "structure": {"cell": {"a": 3.855, "c": 11.709}, "sites": [["V", "1a", 0, 0, 0], ["Pd", "1c", 0.5, 0.5, 0], ["Pd", "2e", 0, 0.5, 0.5], ["Pd", "2h", 0.5, 0.5, 0.3305], ["Pd", "4i", 0, 0.5, 0.1628], ["Zn", "2g", 0, 0, 0.3366]], "relaxed_in": "r²SCAN", "starting_structure": "a calculated one from the Alexandria database"}, "values": {"filled_shells": {"V 3d": {"electrons_per_atom": 3.7, "centre_eV": -2.16, "lower_mark_eV": -4.8, "upper_mark_eV": -0.3}, "Pd 4d": {"electrons_per_atom": 9.4, "centre_eV": -2.78, "lower_mark_eV": -4.8, "upper_mark_eV": -0.8}, "Zn 3d": {"electrons_per_atom": 10.0, "centre_eV": -6.93, "lower_mark_eV": -7.1, "upper_mark_eV": -6.3}}, "states_at_the_fermi_level_per_eV_per_atom": 0.84, "mean_states_per_eV_per_atom_in_ranges_from_the_fermi_level": {"−1.5 to 0 eV": 1.24, "−0.3 to 0 eV": 1.08, "0 to 0.3 eV": 0.65, "0 to 1.5 eV": 0.49}, "shares_at_the_fermi_level_percent": {"Pd 4d": 76, "V 3d": 11, "the rest": 13}, "states_at_the_fermi_level_per_eV_per_atom_of_its_element": {"V 3d": 1.11, "Pd 4d": 0.85, "Zn 3d": 0.01}}, "ground_state": {"method": "r²SCAN", "program": "our DFT code", "energy_above_hull_meV_per_atom": 27, "magnetic_order": "antiferromagnetic"}, "notes_on_the_results": {"notes": ["Within 1.5 eV of the Fermi level the density of states, per eV and atom and averaged over about 0.1 eV, is highest (2.09) at the lower end of that range. Within 1.5 eV of the Fermi level it is lowest (0.33) at +1.25 eV."]}, "run_times": {"this_property": ["Our DFT code, r²SCAN single point with density of states (24 atoms, 7×7×7 k-mesh, 13×13×13 k-mesh for the density of states, spin-polarised): 2.0 min on 16 vCPUs (AMD EPYC)."]}}